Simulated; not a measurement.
{"formula": "SrMg2Si2", "space_group": "I4/mmm", "property": "plasma frequency and Fermi velocity", "method": {"name": "r²SCAN", "program": "The DFT code and BoltzTraP2 26.3.1", "known_error": "In our tests on 28 metals, its plasma frequencies missed the measured ones by 13% in the median and were mostly too high, most of all in the magnets Fe and FeSn, at 1.7 and 2.6 times the measured."}, "notes": ["BoltzTraP2 interpolated the bands from 444 irreducible k-points. The sums over the Fermi surface are at 300 K, without spin–orbit coupling. The plasma frequency is Drude's, unscreened. All electrons are taken to have one mean free path λ, which isn't calculated. Correlations that make electrons heavier are left out."], "values": {"plasma_frequency_eV": 2.55, "rms_fermi_velocity_1e5_m_per_s": 5.11, "resistivity_times_mean_free_path_1e-16_ohm_m2": 41.0, "lowest_plasma_frequency_eV": 2.46, "highest_plasma_frequency_eV": 2.73, "resistivity_times_mean_free_path_along_best_axis_1e-16_ohm_m2": 35.4, "resistivity_times_mean_free_path_along_worst_axis_1e-16_ohm_m2": 44.6}, "structure": {"cell": {"a": 4.496, "c": 11.154}, "sites": [["Sr", "2a", 0, 0, 0], ["Mg", "4d", 0, 0.5, 0.25], ["Si", "4e", 0, 0, 0.3905]], "relaxed_in": "r²SCAN", "starting_structure": "a calculated one from the Open Quantum Materials Database"}, "ground_state": {"method": "r²SCAN", "program": "dft", "energy_above_hull_meV_per_atom": 0, "magnetic_order": "none"}, "notes_on_the_results": {"notes": ["The plasma frequency is 2.46 eV in the ab plane and 2.73 along c, with a root mean square of 2.55. On their own k-mesh, these sums have 0.22 states per eV and atom at the Fermi level.", "The resistivity times λ is 44.6 × 10⁻¹⁶ Ω m² in the ab plane and 35.4 along c, with a harmonic mean of 41.0."]}, "run_times": {"this_property": ["r²SCAN single point with band energies, 4 runs (5 atoms, 400 k-points): from 9 s (bands at 180 k-points) to 32 s (bands at 320 k-points) on 4 vCPUs (AMD EPYC), summing to 70 s.", "r²SCAN single point with band energies (5 atoms, 400 k-points, bands at 444 k-points): 8 s on 16 vCPUs (AMD EPYC).", "BoltzTraP2, band interpolation and Boltzmann transport, 3 runs (5 atoms, 4 bands): from 9 s (89 irreducible k-points) to 11 s (180 irreducible k-points) on 4 vCPUs (AMD EPYC), summing to 29 s.", "Together these used 8.7 vCPU-minutes."]}}